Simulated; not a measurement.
{"formula": "Ca2Ni2Ga", "space_group": "C2/c", "property": "electric field gradients and quadrupole couplings", "method": {"name": "r²SCAN", "program": "our DFT code", "known_error": "In our tests on 74 crystals, 83 quadrupole couplings of various elements lay typically 10% from the measured ones, and within 25% four times in five, though small ones can be far off."}, "notes": ["The gradients are for atoms at rest. Vzz is the tensor's principal value of largest size. A coupling is the size of eQVzz/h, for the isotope's tabulated quadrupole moment Q (Stone, IAEA, INDC(NDS)-0833, 2021).", "The gradient at Ni is less sure than the known error says. In our repeats of gradients over 0.3 × 10²¹ V/m² that passed our other checks, our DFT code's and VASP's sizes differed by over a quarter at 17 of 48 sites of Ni and 12 of 44 of Ir, against 4% of all others."], "caution": "Some of these results are doubtful; see the notes after them.", "structure": {"cell": {"a": 9.274, "b": 5.584, "c": 7.517, "beta": 101.97}, "sites": [["Ca", "8f", 0.1496, 0.132, 0.1485], ["Ni", "8f", 0.1307, 0.3648, 0.5031], ["Ga", "4e", 0, 0.6146, 0.25]], "relaxed_in": "r²SCAN", "starting_structure": "a calculated one from the Alexandria database"}, "values": {"sites": {"Ca": {"Vzz_1e21_V_per_m2": 3.05, "asymmetry": 0.79, "isotope": "43Ca", "quadrupole_coupling_size_MHz": 3.01, "highest_NQR_line_MHz": 0.601}, "Ni": {"Vzz_1e21_V_per_m2": -3.36, "asymmetry": 0.58, "isotope": "61Ni", "quadrupole_coupling_size_MHz": 13.1, "highest_NQR_line_MHz": 6.94}, "Ga": {"Vzz_1e21_V_per_m2": -4.34, "asymmetry": 0.41, "Vzz_axis": "at 12° to its shortest bond (to Ni)", "isotope": "69Ga", "quadrupole_coupling_size_MHz": 17.9, "highest_NQR_line_MHz": 9.21}}}, "ground_state": {"method": "r²SCAN", "program": "our DFT code", "energy_above_hull_meV_per_atom": 0, "magnetic_order": "none"}, "notes_on_the_results": {"notes": ["By Löwdin's projections, Ga's p orbital along the axis of Vzz holds 0.91 electrons, and the two across it 0.93 each on average. These counts move charge from anions to cations, so they compare only between sites with like neighbours, and to about 0.03 electron. In our tests an imbalance of under 0.2 electron followed the gradient poorly.", "At Ca and Ni, a coarser mesh of k-points may change the gradient by up to a quarter, or by 0.04 × 10²¹ V/m² where it is small."]}, "run_times": {"this_property": ["Our DFT code, r²SCAN single point with electric field gradients, 2 runs (10 atoms): 15 s (1,008 k-points) and 92 s (2,250 k-points) on 16 vCPUs.", "Our DFT code, r²SCAN single point (10 atoms, 486 k-points): 25 s on 16 vCPUs (Intel Xeon).", "Together these used 35 vCPU-minutes."]}}